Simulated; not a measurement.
{"formula": "BaCa2Te3", "space_group": "P-3m1", "property": "surface energy and band edges", "of": {"face": "(1 0 -1 0)", "termination": "Ca (out of CaTe), with Te (out of CaTe) at 1.34 Å and BaTe at 2.68 Å beneath it as cut"}, "method": {"name": "r²SCAN+rVV10 on a slab, with HSE06 for the band edges that are marked so", "program": "dft", "known_error": "In our tests on ten faces, ionisation energies were on average 0.4 eV off in HSE06 and 0.8 in r²SCAN, and up to 1.1 and 1.7 too low (MgO), and seven faces' affinities 0.3 and 0.4 eV off on average, and up to 0.9 and 1.2; the surface energy is untested."}, "notes": ["The cut isn't flat, but goes round some atoms.", "The cut breaks 11.3 Ca–Te (3.21 to 3.22 Å) and 3.8 Ba–Te (3.44 Å) bonds per nm², for the two new faces together.", "The slab is bare and stoichiometric. A learned potential (PET-OMat) chose its cut and starting positions, from which r²SCAN+rVV10 relaxed it, with its middle held. A reconstruction may have been missed.", "The remaining notes are on the crystal's structure and ground state.", "The gap in r²SCAN+rVV10 is typically 20 to 30% too narrow, by our tests.", "With spin–orbit coupling a gap in r²SCAN+rVV10 is usually too narrow, so it needn't be nearer the real one than the gap without."], "structure": {"cell": {"a": 4.638, "c": 11.419}, "sites": [["Ba", "1a", 0, 0, 0], ["Ca", "2d", "1/3", "2/3", 0.3439], ["Te", "1b", 0, 0, 0.5], ["Te", "2d", "1/3", "2/3", 0.8104]], "relaxed_in": "r²SCAN+rVV10", "starting_structure": "a calculated one from the Alexandria database", "slab": {"atoms": 36, "thickness_A": 24.1, "surface_cell": {"a": 4.64, "b": 11.42, "gamma": 90.0}}}, "values": {"surface_energy_J_per_m2": 0.82, "ionisation_energy_eV": 3.44, "electron_affinity_eV": 1.71, "ionisation_energy_hse06_eV": 3.62, "electron_affinity_hse06_eV": 1.5, "gap_at_face_eV": 1.73, "tensile_surface_stress_averaged_over_directions_N_per_m": -0.3, "outer_atoms_move_out_from_slab_middle_A": {"Ca": -0.76}}, "ground_state": {"method": "r²SCAN+rVV10", "program": "dft", "energy_above_hull_meV_per_atom": 25, "magnetic_order": "none"}, "notes_on_the_results": {"notes": ["The values leave out spin–orbit coupling, which takes the crystal's gap from 1.73 to 1.48 eV, and can move both band edges.", "Another cut of this face gives 0.79 J/m²."]}, "run_times": {"this_property": ["The learned potential PET-OMat, first guess at the structure, which DFT may not use (6 atoms): 9 s on 4 vCPUs (Intel Xeon).", "The learned potential PET-OMat, screening and relaxations of candidate slabs, 3 runs (at most 128 atoms): from 44 s (1 face) to 2.2 min (13 faces) on 16 vCPUs, summing to 4.0 min.", "r²SCAN+rVV10 relaxation in a fixed cell, 10 runs (cell with vacuum): from 22 s (24 atoms, 8 k-points, 4 steps) to 85 s (72 atoms, 4 k-points, 5 steps) on 16 vCPUs, summing to 8.8 min.", "r²SCAN+rVV10 single point, 13 runs (cell with vacuum): from 16 s (48 atoms, 2 k-points) to 66 s (72 atoms, 6 k-points) on 16 vCPUs, summing to 7.5 min.", "r²SCAN+rVV10 single point, 6 runs: from 5 s (6 atoms, 60 k-points) to 21 s (24 atoms, 6 k-points, cell with vacuum) on 4 vCPUs (AMD EPYC), summing to 65 s.", "r²SCAN+rVV10 single point with band energies, 5 runs (cell with vacuum): from 52 s (36 atoms, 10 k-points, bands at 18 k-points) to 2.9 min (72 atoms, 6 k-points, bands at 14 k-points) on 16 vCPUs, summing to 10 min.", "r²SCAN+rVV10 single point with band energies (6 atoms, 50 k-points, bands at 1 k-point): 4 s on 4 vCPUs (AMD EPYC).", "HSE06 single point with band energies (6 atoms, 50 k-points, bands at 1 k-point): 10 s on 16 vCPUs (AMD EPYC).", "HSE06 single point, 5 runs (cell with vacuum): from 44 s (24 atoms, 6 k-points) to 2.9 min (48 atoms, 4 k-points) on 16 vCPUs, summing to 7.2 min.", "Together these used 10 vCPU-hours.", "These runs were for 5 cuts of its faces together."]}}